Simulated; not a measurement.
{"formula": "SbPO2Cl6", "space_group": "P2_1/c", "property": "Mössbauer parameters", "of": {"nucleus": "121Sb"}, "method": {"name": "r²SCAN+rVV10", "program": "dft", "known_error": "In our tests its isomer shifts missed 16 measured ones by 0.5 mm/s on average, and its quadrupole couplings missed 83 measured ones of various elements, three of them Sb's, by 10% in the median."}, "notes": ["The parameters are for atoms at rest. Velocities are for the γ ray of 37.13 keV. The coupling is eQVzz, for the ground level's tabulated quadrupole moment Q of −543 mb (Stone, IAEA, INDC(NDS)-0833, 2021).", "The isomer shift is against InSb, from the density at the nucleus by a straight line that is fitted to the measured shifts of 16 sites. In our tests that line put InSb itself at +0.47 mm/s, and not at zero. How well it ranks similar crystals hasn't been tested.", "Spin–orbit coupling is left out, which can move the gradients at and beside Sb. In our tests it moved some heavy elements' by next to nothing, and Bi's in Bi₂Se₃ by over half.", "The remaining notes are on the crystal's structure and ground state.", "In a crystal of molecules, the gap in r²SCAN+rVV10 was typically 35 to 45% narrower than by G₀W₀ in our tests."], "structure": {"cell": {"a": 8.545, "b": 11.162, "c": 10.818, "beta": 108.53}, "sites": [["Sb", "4e", 0.1941, 0.0399, 0.2338], ["P", "4e", 0.1972, 0.5978, 0.4558], ["O", "4e", 0.0184, 0.6242, 0.3815], ["O", "4e", 0.228, 0.4981, 0.5555], ["Cl", "4e", 0.0406, 0.6374, 0.7105], ["Cl", "4e", 0.1351, 0.0936, 0.4233], ["Cl", "4e", 0.2955, 0.7498, 0.5372], ["Cl", "4e", 0.3183, 0.2217, 0.2169], ["Cl", "4e", 0.3192, 0.5533, 0.3349], ["Cl", "4e", 0.4463, 0.5554, 0.8375]], "relaxed_in": "r²SCAN+rVV10", "starting_structure": "a calculated one from the Materials Project"}, "values": {"sites": {"Sb": {"isomer_shift_mm_per_s": 5.58, "quadrupole_coupling_mm_per_s": 5.22, "Vzz_1e21_V_per_m2": -11.9, "asymmetry": 0.42, "Vzz_axis": "at 89° to its shortest bond (to O)"}}}, "ground_state": {"method": "r²SCAN+rVV10", "program": "dft", "energy_above_hull_meV_per_atom": 0, "magnetic_order": "none"}, "notes_on_the_results": {"notes": ["By Löwdin's projections, Sb's valence shell holds 1.19 s and 2.02 p electrons, of which the p orbital along the axis of Vzz holds 0.72 electrons, and the two across it 0.65 each on average. These counts move charge from anions to cations, so they compare only between sites with like neighbours, and to about 0.03 electron. In our tests an imbalance of under 0.2 electron followed the gradient poorly. In a few test crystals an s electron was worth about −19 mm/s of shift, and a p electron +1."]}, "run_times": {"this_property": ["r²SCAN+rVV10 single point with electric field gradients (40 atoms, 48 k-points): 22 s on 16 vCPUs (AMD EPYC).", "r²SCAN+rVV10 single point (40 atoms, 48 k-points): 1.8 min on 16 vCPUs (Intel Xeon).", "Together these used 35 vCPU-minutes."]}}